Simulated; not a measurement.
{"material": "amorphous Zr₈₁Ta₁₉ oxide", "nominal_atomic_percent": {"O": 67.69, "Ta": 6.14, "Zr": 26.17}, "how_its_cells_were_made": "The learned potential PET-MAD-S 1.6 cooled 6 melts of about 99 atoms (starting temperature 3600 to 4000 K) at 80 to 270 K/ps, with its pressure corrected to DFT's, to 45% of their starting temperature, and then to 300 K in a few ps. VASP, in r²SCAN+rVV10 without spin, then relaxed each glass's atoms and volume at 0 K. Springs kept the hot anions from pairing. So fast a quench leaves more disorder than a real glass has, and the composition may really crystallise or unmix.", "cell": "Number 2 of 6. One cell's values scatter about the glass's.", "atoms_in_the_cell": {"O": 67, "Ta": 6, "Zr": 26}, "structure": {"method": "A learned potential's quench, last relaxed in r²SCAN+rVV10 by our DFT code.", "cubic_cell_side_angstrom": 10.731, "positions_angstrom": {"O": [[4.36, 0.85, 1.09], [1.89, 7.39, 2.77], [9.83, 3.68, 6.52], [6.07, 2.94, 2.58], [1.92, 6.03, 5.25], [7.16, 5.65, 6.09], [4.12, 6.69, 6.46], [10.02, 6.41, 5.98], [6.73, 7.0, 9.52], [1.95, 2.29, 1.39], [3.9, 9.3, 6.32], [0.62, 5.31, 8.43], [8.44, 1.14, 6.26], [7.33, 10.27, 8.2], [9.06, 5.33, 9.67], [0.25, 10.0, 7.38], [3.14, 8.79, 0.49], [10.58, 3.14, 10.53], [0.68, 8.37, 4.96], [5.26, 4.06, 0.43], [6.32, 8.95, 4.49], [7.75, 3.75, 8.23], [6.59, 6.3, 3.42], [3.11, 6.32, 8.94], [10.26, 5.8, 1.63], [4.53, 8.85, 8.87], [9.27, 8.0, 8.39], [9.65, 10.71, 2.69], [6.43, 8.04, 6.9], [1.39, 10.2, 2.2], [3.04, 3.34, 9.61], [7.25, 5.43, 1.15], [3.27, 1.63, 7.1], [4.13, 7.27, 3.97], [5.82, 0.67, 6.23], [4.95, 4.24, 4.47], [4.35, 9.48, 2.61], [4.72, 0.97, 3.89], [8.81, 10.22, 10.64], [2.92, 0.41, 9.56], [6.04, 9.82, 0.09], [2.94, 4.25, 6.71], [7.31, 0.64, 4.05], [0.76, 8.18, 10.44], [0.25, 0.54, 0.08], [1.53, 7.68, 7.15], [7.7, 2.94, 10.65], [5.18, 4.99, 8.82], [7.36, 8.58, 2.08], [3.39, 4.6, 2.43], [4.52, 6.53, 1.13], [7.37, 0.93, 1.48], [1.58, 5.22, 0.34], [5.87, 3.02, 6.67], [2.31, 10.2, 4.45], [9.05, 7.71, 0.33], [9.08, 5.73, 3.82], [0.87, 4.5, 3.59], [9.07, 9.12, 5.7], [2.59, 2.25, 4.17], [0.74, 2.28, 8.18], [10.69, 0.77, 4.89], [10.19, 8.28, 2.8], [9.74, 2.6, 2.22], [5.56, 1.89, 9.2], [9.1, 1.63, 8.76], [8.0, 3.31, 4.55]], "Ta": [[0.36, 9.89, 3.77], [2.09, 5.84, 7.39], [3.56, 7.83, 2.12], [10.27, 8.24, 6.88], [8.72, 4.92, 5.52], [4.19, 9.98, 10.29]], "Zr": [[6.35, 10.11, 2.59], [9.79, 3.72, 8.62], [7.65, 8.9, 9.71], [9.13, 1.53, 0.42], [3.51, 5.05, 10.58], [7.04, 4.9, 9.88], [10.43, 9.37, 0.84], [6.08, 2.42, 4.68], [2.96, 0.9, 2.65], [0.59, 3.88, 1.69], [4.27, 3.11, 7.92], [5.95, 2.12, 0.65], [7.18, 9.86, 6.1], [3.78, 0.41, 5.7], [9.06, 1.57, 3.88], [8.28, 6.8, 2.12], [7.15, 1.74, 7.9], [10.34, 1.05, 7.06], [0.29, 6.5, 3.84], [2.87, 4.22, 4.37], [10.65, 6.42, 10.39], [2.75, 8.09, 5.34], [5.85, 7.06, 5.14], [5.48, 4.87, 2.44], [5.12, 7.08, 8.22], [1.6, 1.82, 10.01]]}}, "density": {"method": "The volume that VASP's r²SCAN+rVV10 gave after the learned potential's quench.", "known_error": "It was 4% from the measured density (root mean square) in 45 oxide glasses and dense films.", "g_per_cm3": 6.09}, "thermal_conductivity": {"method": "Calculated by the harmonic theory of Allen and Feldman, in r²SCAN+rVV10 without spin, by our plane-wave PAW DFT code. That relaxed the cell's atoms again at its volume, to 0.003 eV/Å, and found its force constants by perturbation theory, at 500 eV and Γ. They were interpolated to 4×4×4 wavevectors, with the long-ranged forces of the Born charges. A mode's diffusivity sums its couplings to the others by the heat flux, and we gave that sum's delta function a Gaussian's standard deviation of 1.1 meV, which is four spacings of the lower half of the modes. The modes have Bose–Einstein statistics, and the structure is frozen at every temperature. Anharmonicity, the long free paths of sound waves, any electrons' heat and a film's interfaces are left out.", "known_error": "It usually reads low, and it failed its check on films. For about 55 bulk oxide glasses at room temperature, it gave a median 0.8 of the measured value, and 0.65 to 1.1 for eight in ten. About a quarter of those were measured as diffusivities, which we multiplied by our own heat capacities. For 19 oxide and nitride films the median was 0.8 too, but that range was 0.5 to 1.6, and it predicted the changes between one laboratory's films no better than assuming none. In–Zn and In–Ga–Zn oxides read 0.45 to 0.75, and no oxide of Hf or Zr could be checked. Other temperatures are nearly unchecked, and the cold values can be much lower still, as Si₃N₄'s was at 100 K.", "at_300_k_w_per_m_k": 0.959, "along_x_y_and_z_at_300_k_w_per_m_k": [0.971, 1.01, 0.897], "by_temperature_w_per_m_k": {"100 K": 0.462, "150 K": 0.652, "200 K": 0.791, "250 K": 0.889, "300 K": 0.959, "400 K": 1.05, "500 K": 1.1, "600 K": 1.13}}, "dielectric_response": {"method": "Perturbation theory in r²SCAN+rVV10 by our DFT code, on a shifted 2×2×2 mesh, with the ions' part from the harmonic modes at Γ. One soft mode can dominate that part in a cell.", "known_error": "These weren't themselves checked against measurements. In 356 oxide cells both constants were a median 2% above those of a method in VASP, whose static constant erred by about 25% against measured oxides. That one was 1.6 to 1.8 times too high for five of nine films with much La or Zr, and only 0.4 to 0.6 of the four highest measured constants, those of Nb₂O₅, SrTa₂O₆, LaLuO₃ and a bismuth borate.", "electronic_dielectric_constant": 4.7, "static_dielectric_constant": 23.9, "mean_born_charges_e": {"O": -2.56, "Ta": 5.87, "Zr": 5.24}}, "notes_on_the_results": {"remarks": ["2 of the 6 melts showed Bragg peaks at first, and ended amorphous only when cooled again, faster."]}, "run_times": ["r²SCAN+rVV10 relaxation, perturbation theory with a field and Allen–Feldman sums in our DFT code (99 atoms): 537 s on 16 vCPUs (AMD EPYC)."]}